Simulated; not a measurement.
{"formula": "YTe2Se", "space_group": "Cmcm", "property": "optical response and colour of a metal", "method": {"name": "r²SCAN+rVV10", "program": "dft", "known_error": "In our tests on 21 metals, its reflectance near 633 nm missed the measured one by 4 percentage points in the median, but by 19 to 28 in copper, TiN and AuAl₂, and in an earlier test by 38 in VN."}, "notes": ["The spectrum is that of independent particles, without local fields or spin–orbit coupling. The free electrons' damping isn't calculated, but taken as 0.1 eV. The transitions between bands are smeared by 0.1 eV, and their lifetimes, which would smooth peaks and dips, are left out.", "Local fields would change ε most for light polarised perpendicular to its layers.", "The lowest plasmon is taken as the first energy at which ε₁ rises through zero with an ε₂ under 2, or under 5 if that zero is sharp. The strongest peak of energy loss can lie far higher. Over 8 eV ε₁ often grazes zero, so the plasmon can be many eV wide, and another zero could have counted. Its energy hasn't been tested against measurement."], "values": {"unscreened_plasma_energy_of_free_electrons_eV": 6.58, "least_unscreened_plasma_energy_over_polarisations_eV": 0.36, "polarisation_of_plasmon_and_onset": "along c", "lowest_plasmon_eV": 16.86, "interband_onset_eV": null, "reflectance_percent": {"450 nm": 39, "550 nm": 59, "633 nm": 68, "650 nm": 68}, "permittivity_at_633_nm": {"ε1": -4.5, "ε2": 2.3}, "dip_in_reflectance": {"wavelength_nm": 420, "reflectance_percent": 27}, "interband_ε2": {"0.5 eV": 13, "0.75 eV": 16, "1 eV": 11, "1.25 eV": 5.0, "1.5 eV": 3.1, "2 eV": 1.8, "3 eV": 4.0, "5 eV": 9.5}, "plasmonic_quality_−ε1/ε2_at_633_nm": 1.9, "colour_CIELAB": {"L*": 80, "a*": 7, "b*": 21, "C*": 22}, "sunlight_absorbed_by_an_opaque_piece_percent": 39, "daylight_through_a_10_nm_film_percent": 54, "width_of_hyperbolic_range_eV": 2.06, "absorption_of_a_small_sphere_in_water_um2_per_um3": {"400 to 700 nm": 27, "700 to 1350 nm": 1.1}, "mean_interband_ε2_from_800_to_2500_nm": 10}, "structure": {"cell": {"a": 4.181, "b": 24.848, "c": 4.287}, "sites": [["Y", "4c", 0, 0.1787, 0.25], ["Te", "4c", 0, 0.5752, 0.25], ["Te", "4c", 0, 0.9248, 0.25], ["Se", "4c", 0, 0.2942, 0.25]], "relaxed_in": "r²SCAN+rVV10", "starting_structure": "a calculated one from the Alexandria database"}, "ground_state": {"method": "r²SCAN+rVV10", "program": "dft", "energy_above_hull_meV_per_atom": 28, "magnetic_order": "none"}, "notes_on_the_results": {"notes": ["A reflectance is a flat surface's at normal incidence, and the colour is that of its mirror reflection in daylight. They and ε are means over polarisations. The film is free-standing, and the sunlight is AM1.5G. The sphere is far smaller than the wavelength, and a value for a range is a mean over photon energy. The dip is the lowest clear local minimum from 390 to 750 nm, and its place is only rough.", "The crystal is so anisotropic that the film is calculated from the whole tensor of ε, and not from its mean. The film's value is the daylight that passes through flat grains which are much wider than the wavelength, averaged over all their orientations, for unpolarised light that falls face on. A single crystal 10 nm thick would pass 42 to 64%, depending on its orientation. A film whose grains are far smaller than its thickness would pass 52%, by Bruggeman's effective medium. We haven't tested either model of the grains against a measured film, and grains of a size between them can give a value outside both.", "The free electrons' plasma energy is 6.58 eV (7.9 along a, 0.4 along b and 8.2 along c). The plasmon is given for light polarised along c, where the crystal conducts best. That polarisation's ε₁ first rises through zero at 2.92 eV, but with an ε₂ of 4.4 that is too damped to count as a plasmon. With such a loss a zero counts only if its width is under a fifth of its energy, and this one's width is 0.66 eV. The lowest zero that is sharp, or has little loss, is the plasmon at 16.86 eV. By axis, the lowest plasmons are: 2.92 eV along a, none under 8 eV (a zero at 7.27 eV is too damped) along b and none under 8 eV (a zero at 2.92 eV is too damped) along c.", "Up to 8 eV, the mean ε₂ of the transitions between bands has local peaks of 18 at 0.8 eV and 11 at 4.5 eV. For light polarised along c, the ε₂ of the transitions between bands is already over 1 at 0.3 eV, the lowest energy that is looked at, so no onset is given. A clear window, in which it stays under 1 just above the plasmon, is looked for only where the plasmon lies under 5 eV.", "At 633 nm, by axis, ε is −12 + 3.3i along a, 11 + 0.71i along b and −12 + 3.0i along c. Depending on the polarisation, it reflects 87% along a, 28% along b and 88% along c, a contrast of 60 points.", "Between 0.5 and 5 eV, a small sphere of it in water absorbs with its most prominent peak at 2.32 eV, where its cross-section for each volume is 55 μm² per μm³ and ε is −4.2 + 2.8i for the polarisation that absorbs most. The sphere's plasmon needs ε₁ near −3.5 and a small ε₂.", "From 0.3 eV, the lowest energy that is looked at, to 2.36 eV the crystal is hyperbolic: ε₁ is negative for one polarisation and positive for another, and in both larger in size than ε₂. The loss matters least at 1.60 eV, where ε is −22 + 5.9i along a, 9.3 + 0.58i along b and −23 + 4.8i along c. Its upper end is set by the negative ε₁, and just beyond it ε is −3.3 + 3.4i along c."]}, "run_times": {"this_property": ["r²SCAN+rVV10 single point with independent-particle optics (8 atoms, 384 k-points, 192-point k-mesh for the optics, 133 bands, k·p interpolation between the k-points): 2.1 min on 4 vCPUs (AMD EPYC)."]}}